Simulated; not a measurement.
{"formula": "Na2Au2ThTe4", "space_group": "C2/m", "property": "Bader charges", "method": {"name": "r²SCAN+rVV10, with Bader's analysis of the density", "program": "our DFT code", "known_error": "In our tests on over 100 crystals, our DFT code's and VASP's mean charges of an element differed by 0.01 e in the median, and by about 0.3 e at most, in perchlorates, where our DFT code's match a calculation with all the electrons."}, "notes": ["Sites are numbered by element in the order of the structure's list, and are given only where an element's atoms differ by 0.05 e or more.", "A Bader charge is not an oxidation state: in a salt it's usually smaller, and in an alloy it also counts how the atoms share the space.", "Our own script averages the atoms' charges, and gives any maximum of the density on a bond between two like atoms of a non-metal or metalloid to those atoms.", "The values leave out spin–orbit coupling.", "The remaining notes are on the crystal's structure and ground state.", "Without spin–orbit coupling, a narrow gap in r²SCAN+rVV10 of a compound of Sb, Te, Hg or Tl can be too wide as well as too narrow."], "structure": {"cell": {"a": 15.516, "b": 4.397, "c": 8.19, "beta": 112.93}, "sites": [["Na", "4i", 0.1296, 0, 0.5805], ["Au", "4i", 0.3174, 0, 0.9759], ["Th", "2a", 0, 0, 0], ["Te", "4i", 0.2143, 0, 0.245], ["Te", "4i", 0.4863, 0, 0.2627]], "relaxed_in": "r²SCAN+rVV10", "starting_structure": "a calculated one from the Alexandria database"}, "values": {"mean_charges_e": {"Na": 0.86, "Au": -0.35, "Th": 2.03, "Te": -0.76}, "charges_of_unlike_sites_e": {"Te1": -0.59, "Te2": -0.94}, "mean_basin_volumes_Å3": {"Na": 10.4, "Au": 25.2, "Th": 22.7, "Te": 40.8}}, "ground_state": {"method": "r²SCAN+rVV10", "program": "our DFT code", "energy_above_hull_meV_per_atom": 58, "magnetic_order": "none"}, "run_times": {"this_property": ["Our DFT code, r²SCAN+rVV10 single point with Bader charges (9 atoms, 160 k-points): 63 s on 4 vCPUs (Intel Xeon)."]}}